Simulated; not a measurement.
{"formula": "C12H10CdCl2N2O6", "space_group": "P2_1/c", "property": "effective masses", "method": {"name": "r²SCAN+rVV10 without spin–orbit coupling or phonons, as the bare bands' conductivity masses, averaged over each edge's carriers at 300 K", "program": "The DFT code and BoltzTraP2 26.3.1"}, "notes": ["The layers lie in the bc plane.", "A carrier's mass is the harmonic mean over directions.", "The distance to the next band is the least at one k-point, among the states within 0.1 eV of the edge.", "Values are capped at 50 mₑ. A heavier mass is only rough, and the interpolation's noise can make it far too light.", "Coordinates of k are in the reciprocal axes of the conventional cell.", "The remaining notes are on the crystal's structure and ground state.", "The gap in r²SCAN+rVV10 is typically 20 to 30% too narrow, by our tests."], "caution": "Some of these results are doubtful; see the notes after them.", "structure": {"cell": {"a": 5.531, "b": 9.171, "c": 15.046, "beta": 104.8}, "sites": [["N", "4e", 0.1755, 0.1924, 0.1003], ["H", "4e", 0.0585, 0.6374, 0.3179], ["H", "4e", 0.2787, 0.6976, 0.6031], ["H", "4e", 0.4161, -0.0074, 0.771], ["H", "4e", 0.4246, 0.2343, 0.5272], ["H", "4e", 0.5054, 0.6138, 0.5793], ["Cd", "2a", 0, 0, 0], ["C", "4e", 0.0591, 0.1682, 0.8192], ["C", "4e", 0.085, 0.2122, 0.1735], ["C", "4e", 0.1684, 0.178, 0.7377], ["C", "4e", 0.3504, 0.2157, 0.5863], ["C", "4e", 0.3485, 0.0814, 0.7237], ["C", "4e", 0.4372, 0.1011, 0.6462], ["O", "4e", 0.1331, 0.7402, 0.683], ["O", "4e", 0.174, 0.086, 0.8852], ["O", "4e", 0.3356, 0.6506, 0.5524], ["Cl", "4e", 0.338, 0.0138, 0.3758]], "relaxed_in": "r²SCAN+rVV10", "starting_structure": "a measured one from the Crystallography Open Database"}, "values": {"electron_mass_mₑ": 5.7, "electron_masses_by_direction_mₑ": {"along a": 3.8, "along b": 4.3, "normal to the ab plane": 28}, "electron_mass_within_layers_mₑ": 7.1, "electron_density_of_states_mass_mₑ": 5.4, "effective_density_of_conduction_states_at_300_K_per_cm3": 3.2e+20, "conduction_bottom_at": "zone-boundary point k = (0.5, 0, 0)", "distance_to_the_next_conduction_band_eV": 0.0, "hole_mass_mₑ": 2.2, "hole_masses_by_direction_mₑ": {"along c": 1.0, "along b": 2.8, "normal to the bc plane": "over 50"}, "hole_mass_within_layers_mₑ": 1.5, "hole_density_of_states_mass_mₑ": 4.7, "effective_density_of_valence_states_at_300_K_per_cm3": 2.5e+20, "valence_top_at": "zone-boundary point k = (0.5, 0, 0)", "distance_to_the_next_valence_band_eV": 0.0}, "ground_state": {"method": "r²SCAN+rVV10", "program": "dft", "energy_above_hull_meV_per_atom": 245, "magnetic_order": "none"}, "notes_on_the_results": {"notes": ["Holes, whose edge lies at the zone-boundary point k = (0.5, 0, 0): 1.02 mₑ along c, 2.77 along b and over 70 normal to the bc plane, with a harmonic mean of 2.21. Within the layers the mass runs from 1.02 mₑ along c to 2.77 along b, with a harmonic mean of 1.49. Their density-of-states mass, with all bands and valleys, is 4.68 mₑ. At the edge's own wavevector, the next band lies 0.30 eV lower. Among the states within 0.1 eV of the edge, that vertical distance falls to zero.", "HSE06 puts the valence top at zone-boundary point k = (0, 0, 0.5), so the holes' masses may differ from these."], "on_the_method": {"known_error": "We have no test on bands as narrow as its electrons', whose masses depend strongly on the functional, and whose real carriers often hop as small polarons, while in our tests the holes' masses of nine semiconductors were 13% off HSE06's."}}, "run_times": {"this_property": ["r²SCAN+rVV10 single point with band energies, 6 runs (66 atoms, 16 k-points): from 23 s (bands at 26 k-points) to 1.8 min (bands at 320 k-points) on 16 vCPUs (AMD EPYC), summing to 6.4 min.", "BoltzTraP2, band interpolation and Boltzmann transport (66 atoms, 16 bands, 540 irreducible k-points): 13 s on 4 vCPUs (AMD EPYC).", "Together these used 1.7 vCPU-hours."]}}